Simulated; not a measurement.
{"material": "amorphous Zn₀.₈Hf₀.₂O₁.₂ on GaN", "family": "amorphous insulators on GaN and silicon carbide", "design": {"channel": "GaN", "host": "Zn", "guest": "Hf", "share": 0.2, "nitrogen": 0}, "what": "one cell of amorphous Zn₀.₈Hf₀.₂O₁.₂", "formula": "Hf12Zn48O72", "method": "Quenched from the melt with the learned potential PET-MAD, which also gave the vibrations, and relaxed with its cell in r²SCAN (our DFT code). The gap with vibrations is from one snapshot, so its difference from the gap at rest is noisy. A gap is at Γ. It passes over one filled level for every 20 anions, and up to as many empty ones that are spread over fewer than ten atoms. The optical permittivity is from r²SCAN in VASP.", "check_against_measurements": {"summary": "Barriers for holes were compared with 18 photoemission values from three groups, mostly of simple oxides on GaN. A change of insulator within one group's values was 0.63 eV off, against 1.03 eV for predicting no change, but among the metal oxides alone it was hardly better than predicting no change. Barriers for electrons failed the same check (1.6 eV off, no better than no change), and oxynitrides, the interface's own dipole and the other properties are unchecked.", "properties": {"barrier for holes": {"bar": "missed, with an error in a change of 0.63 eV, where 0.5 was allowed and predicting no change gives 1.03", "least_change_taken_as_resolved": "0.65 eV"}}, "failed": {"barrier for electrons": "an error in a change of 1.63 eV, against a bar of 0.50 and 1.60 for predicting no change"}}, "known_limit": "Against 12 measured cases on GaN and SiC, ten of this method's conduction edges were within about 0.8 eV, as often high as low. MgO's was about 3 eV too low, and that of an oxide of Al and Ti 1.5 eV too high. So a change in the barrier for electrons between insulators was no better than predicting none.", "caveats": ["By our own rule, a cell is partly crystallised if its cations' strongest Bragg peak is over half a perfect crystal's. Glassy ones have 0.15 to 0.4 of it, and some lie between.", "The hybrid's gaps of these glasses can miss those of real films by about 2 eV either way. Silica's is 9.9 eV against a measured 8.9 (Afanas'ev and Stesmans, 2000), and MgO's barriers on GaN are 2.3 eV for holes and 0.1 for electrons, against a measured 1.2 and 2.8 (Supardan and colleagues, 2019)."], "quench_ps": 15.3, "partly_crystallised": false, "density_g_cm3": 6.271, "optical_permittivity_zz": 3.986, "gap_ev": {"r2scan": 2.146, "hse06": 3.362, "dielectric_dependent_pbe0": 4.1, "dielectric_dependent_pbe0_with_vibrations": 4.009}, "cations": {"Hf": {"anions_around": 5.917, "median_bond_angstrom": 2.077}, "Zn": {"anions_around": 3.938, "median_bond_angstrom": 1.974}}, "largest_force_left_ev_angstrom": 0.047, "structure_from_learned_potential": {"lattice_angstrom": [[11.912, 0.0, 0.0], [0.0, 11.912, 0.0], [0.0, 0.0, 11.912]], "sites_fractional": [["O", 0.6364, 0.7398, 0.3519], ["O", 0.8376, 0.4976, 0.8479], ["O", 0.9645, 0.7767, 0.9031], ["Hf", 0.3314, 0.1728, 0.5937], ["Zn", 0.5079, 0.2256, 0.4139], ["Zn", 0.0496, 0.5283, 0.6312], ["O", 0.8849, 0.5287, 0.586], ["O", 0.2709, 0.7316, 0.8408], ["Zn", 0.2429, 0.9392, 0.7076], ["O", 0.6585, 0.6488, 0.6898], ["Hf", 0.2159, 0.6126, 0.3609], ["Zn", 0.6032, 0.6013, 0.0247], ["O", 0.75, 0.3611, 0.6893], ["Hf", 0.8991, 0.0234, 0.1924], ["Zn", 0.8455, 0.8692, 0.5155], ["O", 0.5992, 0.8493, 0.5374], ["Zn", 0.2561, 0.1051, 0.8655], ["Zn", 0.544, 0.5476, 0.7606], ["O", 0.7388, 0.4118, 0.245], ["Hf", 0.6179, 0.2619, 0.6726], ["Zn", 0.3593, 0.5075, 0.1443], ["Zn", 0.5777, 0.0988, 0.2058], ["O", 0.6604, 0.451, 0.0219], ["Zn", 0.1358, 0.3698, 0.1821], ["O", 0.1201, 0.2655, 0.4203], ["O", 0.41, 0.5691, 0.6624], ["Hf", 0.3323, 0.2074, 0.0857], ["O", 0.9743, 0.362, 0.2144], ["O", 0.8697, 0.6271, 0.3116], ["O", 0.6014, 0.538, 0.4786], ["O", 0.0245, 0.249, 0.8618], ["O", 0.0855, 0.5287, 0.4544], ["O", 0.2768, 0.5928, 0.0384], ["O", 0.8779, 0.2487, 0.4774], ["O", 0.4365, 0.9018, 0.3575], ["Zn", 0.3055, 0.8473, 0.9524], ["O", 0.6258, 0.1673, 0.8148], ["Zn", 0.9072, 0.6138, 0.9343], ["Zn", 0.7502, 0.6938, 0.2368], ["Zn", 0.141, 0.9813, 0.1139], ["Zn", 0.085, 0.207, 0.0082], ["O", 0.9643, 0.7711, 0.4692], ["Hf", 0.5827, 0.386, 0.1565], ["Zn", 0.3029, 0.6946, 0.6778], ["O", 0.242, 0.4652, 0.2501], ["O", 0.1868, 0.3314, 0.0319], ["O", 0.2377, 0.3198, 0.6311], ["O", 0.4296, 0.35, 0.0752], ["O", 0.3448, 0.9654, 0.845], ["Zn", 0.7238, 0.3811, 0.8899], ["O", 0.1669, 0.8319, 0.053], ["Zn", 0.45, 0.3492, 0.9049], ["Zn", 0.3475, 0.4186, 0.6983], ["O", 0.7786, 0.9699, 0.4101], ["Zn", 0.5097, 0.682, 0.2587], ["Zn", 0.1743, 0.396, 0.5006], ["O", 0.4218, 0.099, 0.169], ["O", 0.5947, 0.0913, 0.3764], ["Zn", 0.9927, 0.7584, 0.3088], ["O", 0.2563, 0.0406, 0.498], ["O", 0.4245, 0.8479, 0.0733], ["Zn", 0.0163, 0.7545, 0.0775], ["O", 0.6224, 0.9396, 0.2078], ["O", 0.3975, 0.1899, 0.91], ["Zn", 0.6438, 0.7677, 0.7991], ["O", 0.211, 0.1175, 0.7145], ["O", 0.0971, 0.8783, 0.6948], ["O", 0.4534, 0.0801, 0.6635], ["Zn", 0.8411, 0.8937, 0.9496], ["Zn", 0.8917, 0.509, 0.1991], ["O", 0.2386, 0.2329, 0.2265], ["O", 0.3466, 0.8444, 0.6215], ["Zn", 0.1946, 0.4736, 0.9504], ["Zn", 0.3791, 0.94, 0.2066], ["O", 0.2128, 0.7514, 0.4553], ["Zn", 0.1121, 0.2484, 0.7189], ["O", 0.8642, 0.0118, 0.8319], ["Zn", 0.4525, 0.5161, 0.513], ["O", 0.6393, 0.2232, 0.1278], ["Zn", 0.3114, 0.8798, 0.4589], ["O", 0.0631, 0.5426, 0.8878], ["Zn", 0.6302, 0.6894, 0.5273], ["Zn", 0.3687, 0.6165, 0.9045], ["Zn", 0.9536, 0.887, 0.7561], ["O", 0.5134, 0.5425, 0.1704], ["O", 0.0192, 0.373, 0.674], ["O", 0.7919, 0.0037, 0.067], ["O", 0.5268, 0.6505, 0.8908], ["Zn", 0.2461, 0.7182, 0.1428], ["O", 0.5704, 0.0235, 0.9855], ["O", 0.648, 0.2808, 0.4866], ["O", 0.0339, 0.0936, 0.3172], ["Hf", 0.5941, 0.8703, 0.0583], ["Zn", 0.0974, 0.7767, 0.5683], ["O", 0.9549, 0.8666, 0.1953], ["Zn", 0.3407, 0.3628, 0.3347], ["Zn", 0.9784, 0.4103, 0.8343], ["O", 0.1119, 0.6727, 0.2403], ["O", 0.8066, 0.2549, 0.9779], ["Zn", 0.897, 0.1528, 0.8889], ["Zn", 0.6923, 0.1319, 0.9918], ["O", 0.2159, 0.0972, 0.0173], ["Zn", 0.8781, 0.3587, 0.594], ["O", 0.6351, 0.7189, 0.1326], ["O", 0.9049, 0.6306, 0.0916], ["O", 0.2274, 0.9841, 0.2522], ["O", 0.3321, 0.4541, 0.8563], ["O", 0.0066, 0.0894, 0.0872], ["O", 0.3488, 0.6782, 0.2693], ["O", 0.5717, 0.3903, 0.8043], ["O", 0.7123, 0.1141, 0.6112], ["Zn", 0.8003, 0.2811, 0.1464], ["Hf", 0.9747, 0.2471, 0.3432], ["Hf", 0.6021, 0.9075, 0.3786], ["O", 0.3123, 0.4859, 0.4525], ["Zn", 0.9289, 0.6035, 0.456], ["O", 0.5065, 0.3538, 0.3111], ["O", 0.704, 0.8121, 0.9403], ["Zn", 0.491, 0.9116, 0.6361], ["O", 0.347, 0.2185, 0.4258], ["O", 0.5869, 0.9227, 0.7695], ["O", 0.4568, 0.3003, 0.6234], ["O", 0.8276, 0.165, 0.2735], ["O", 0.1381, 0.65, 0.6716], ["Hf", 0.2068, 0.1165, 0.3528], ["Hf", 0.497, 0.0568, 0.838], ["O", 0.8201, 0.8622, 0.6686], ["Zn", 0.1085, 0.6998, 0.8302], ["Hf", 0.7453, 0.1374, 0.4509], ["Zn", 0.6583, 0.4187, 0.3911], ["Zn", 0.7743, 0.5378, 0.7022], ["Zn", 0.7346, 0.9932, 0.7196]]}, "structure_after_r2scan": {"lattice_angstrom": [[12.042, 0.047, -0.059], [0.047, 11.526, 0.023], [-0.059, 0.023, 12.271]], "sites_fractional": [["O", 0.6223, 0.7259, 0.3478], ["O", 0.8345, 0.4976, 0.8439], ["O", 0.9656, 0.7824, 0.8961], ["Hf", 0.3275, 0.1717, 0.5944], ["Zn", 0.5021, 0.2174, 0.4092], ["Zn", 0.0476, 0.5246, 0.6244], ["O", 0.8836, 0.5361, 0.5819], ["O", 0.2701, 0.736, 0.8371], ["Zn", 0.2465, 0.9279, 0.722], ["O", 0.6516, 0.6461, 0.6959], ["Hf", 0.2204, 0.6142, 0.3685], ["Zn", 0.6003, 0.6041, 0.023], ["O", 0.7435, 0.3649, 0.677], ["Hf", 0.9056, 0.035, 0.1732], ["Zn", 0.8479, 0.8668, 0.5217], ["O", 0.5942, 0.8437, 0.5359], ["Zn", 0.2627, 0.1059, 0.8677], ["Zn", 0.5381, 0.5456, 0.7625], ["O", 0.719, 0.4198, 0.2541], ["Hf", 0.6125, 0.2646, 0.6742], ["Zn", 0.351, 0.4992, 0.1321], ["Zn", 0.5825, 0.098, 0.2086], ["O", 0.6607, 0.4496, 0.0298], ["Zn", 0.1447, 0.3658, 0.1877], ["O", 0.1153, 0.2627, 0.4171], ["O", 0.4059, 0.5631, 0.6683], ["Hf", 0.337, 0.202, 0.0868], ["O", 0.989, 0.3809, 0.2253], ["O", 0.8791, 0.6363, 0.3065], ["O", 0.5881, 0.5276, 0.4917], ["O", 0.0262, 0.2472, 0.8579], ["O", 0.0843, 0.5304, 0.454], ["O", 0.2683, 0.5958, 0.0351], ["O", 0.8711, 0.2486, 0.4674], ["O", 0.4385, 0.9077, 0.3633], ["Zn", 0.3154, 0.8434, 0.9599], ["O", 0.6271, 0.1654, 0.8124], ["Zn", 0.9149, 0.6108, 0.9283], ["Zn", 0.7371, 0.6566, 0.2506], ["Zn", 0.1454, 0.9844, 0.1187], ["Zn", 0.0931, 0.2147, 0.9998], ["O", 0.9706, 0.7802, 0.4651], ["Hf", 0.5763, 0.3908, 0.1609], ["Zn", 0.3044, 0.6928, 0.6764], ["O", 0.2471, 0.4723, 0.2499], ["O", 0.1886, 0.3372, 0.0387], ["O", 0.2308, 0.3197, 0.6302], ["O", 0.4273, 0.3503, 0.0728], ["O", 0.3511, 0.9616, 0.8492], ["Zn", 0.7214, 0.3862, 0.898], ["O", 0.1772, 0.8349, 0.0525], ["Zn", 0.4529, 0.3498, 0.9077], ["Zn", 0.3276, 0.4205, 0.7107], ["O", 0.7712, 0.9665, 0.4215], ["Zn", 0.4951, 0.6832, 0.2567], ["Zn", 0.1749, 0.3934, 0.4959], ["O", 0.4277, 0.0918, 0.1664], ["O", 0.598, 0.0902, 0.3727], ["Zn", 0.9939, 0.7764, 0.3073], ["O", 0.25, 0.0434, 0.4978], ["O", 0.4355, 0.8421, 0.0788], ["Zn", 0.0239, 0.775, 0.055], ["O", 0.6268, 0.9339, 0.2136], ["O", 0.4013, 0.1877, 0.915], ["Zn", 0.6339, 0.7613, 0.808], ["O", 0.2163, 0.1133, 0.7188], ["O", 0.0993, 0.8698, 0.7025], ["O", 0.455, 0.0874, 0.6657], ["Zn", 0.8343, 0.8896, 0.943], ["Zn", 0.9768, 0.5514, 0.2041], ["O", 0.2512, 0.2333, 0.2288], ["O", 0.349, 0.8468, 0.6236], ["Zn", 0.1856, 0.4764, 0.9484], ["Zn", 0.3814, 0.9301, 0.212], ["O", 0.2132, 0.7576, 0.458], ["Zn", 0.1074, 0.241, 0.7157], ["O", 0.8612, 0.0135, 0.834], ["Zn", 0.4487, 0.472, 0.5366], ["O", 0.6351, 0.2248, 0.1257], ["Zn", 0.3173, 0.8831, 0.464], ["O", 0.063, 0.541, 0.8687], ["Zn", 0.6105, 0.68, 0.5375], ["Zn", 0.3628, 0.6163, 0.9055], ["Zn", 0.9558, 0.8927, 0.7585], ["O", 0.4998, 0.5496, 0.1626], ["O", 0.01, 0.3649, 0.6676], ["O", 0.7879, 0.9944, 0.0658], ["O", 0.5196, 0.6468, 0.893], ["Zn", 0.2318, 0.7108, 0.1483], ["O", 0.5746, 0.0178, 0.9821], ["O", 0.634, 0.2774, 0.4912], ["O", 0.0383, 0.1023, 0.2946], ["Hf", 0.6039, 0.8652, 0.0669], ["Zn", 0.0991, 0.7792, 0.5673], ["O", 0.98, 0.8806, 0.1862], ["Zn", 0.3419, 0.3658, 0.3337], ["Zn", 0.9721, 0.4068, 0.8217], ["O", 0.1047, 0.662, 0.2515], ["O", 0.8048, 0.2575, 0.9829], ["Zn", 0.9013, 0.1508, 0.905], ["Zn", 0.6901, 0.1342, 0.9946], ["O", 0.2192, 0.0965, 0.0167], ["Zn", 0.8713, 0.3587, 0.5856], ["O", 0.6498, 0.7096, 0.133], ["O", 0.943, 0.6355, 0.0764], ["O", 0.2313, 0.9829, 0.253], ["O", 0.3267, 0.4499, 0.8626], ["O", 0.0006, 0.0955, 0.0604], ["O", 0.3373, 0.6945, 0.2715], ["O", 0.5744, 0.3878, 0.8099], ["O", 0.7095, 0.1143, 0.6153], ["Zn", 0.7895, 0.2983, 0.1459], ["Hf", 0.9697, 0.2539, 0.3367], ["Hf", 0.6037, 0.8993, 0.379], ["O", 0.312, 0.4846, 0.4541], ["Zn", 0.9294, 0.6073, 0.4512], ["O", 0.5008, 0.3498, 0.3079], ["O", 0.7017, 0.802, 0.9422], ["Zn", 0.4941, 0.9144, 0.6354], ["O", 0.3451, 0.2206, 0.4308], ["O", 0.5878, 0.9196, 0.7665], ["O", 0.4509, 0.3151, 0.624], ["O", 0.835, 0.1748, 0.2546], ["O", 0.1438, 0.6432, 0.6642], ["Hf", 0.2062, 0.1185, 0.3515], ["Hf", 0.5015, 0.0538, 0.841], ["O", 0.8269, 0.8628, 0.6697], ["Zn", 0.1103, 0.703, 0.8147], ["Hf", 0.7385, 0.1368, 0.4611], ["Zn", 0.6466, 0.4186, 0.3943], ["Zn", 0.7732, 0.5384, 0.6974], ["Zn", 0.7352, 0.9912, 0.7231]]}, "run_times": ["r²SCAN and HSE06 on the channel's crystal in our DFT code (4 atoms): 11 s on 16 vCPUs (Intel Xeon).", "melt, quench and vibrations of the glass with PET-MAD, 6 runs (132 atoms): 2,299 to 7,343 s each on 4 vCPUs (AMD EPYC).", "r²SCAN relaxation of the glass in our DFT code, 6 runs (132 atoms): 140 to 523 s each on 16 vCPUs (AMD EPYC, Intel Xeon).", "levels of the glass in our DFT code, once with HSE06 and twice with dielectric-dependent PBE0, 6 runs (132 atoms): 691 to 1,113 s each on 16 vCPUs (AMD EPYC, Intel Xeon).", "melt and quench of the insulator on the channel with PET-MAD, 10 runs (309 atoms): 831 to 2,383 s each on 16 vCPUs (AMD EPYC, Intel Xeon).", "r²SCAN relaxation of the stack in our DFT code, 10 runs (399 atoms): 593 to 1,968 s each on 16 vCPUs (AMD EPYC, Intel Xeon)."]}